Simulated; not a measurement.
{"material": "rutile TiO₂ with 4 Sb for Ti and 1 Ti vacancy in 16 formula units, in the lowest arrangement found, stress-free", "wanted": "its permittivity, soft modes and gap, as a capacitor's dielectric", "series": ["rutile TiO₂ with 4 M for Ti and 1 Ti vacancy in 16 formula units, in the lowest arrangement found, stress-free: M changes", "rutile TiO₂ with n times 4 Sb for Ti and 1 Ti vacancy, in the lowest arrangement found, stress-free: the share changes"], "method": "Plane-wave PAW DFT in VASP 6.6.1 (a patched build, r10), at 0 K and without spin, in a neutral periodic cell, Ti₁₁Sb₄O₃₂. It has a cutoff of 600 eV, mostly the GW potentials, a correction for Pulay stress, and 8 k-points, moved a quarter of a step off Γ. The learned potential PET-MAD relaxed all 234 distinct arrangements of the added and missing atoms. It then searched for distortions from 222 shaken starts, and PBEsol relaxed its lowest 2 minima and went on from the lowest. The arrangements had two searches, of which the second and longer favoured symmetric ones, and replaced the first only if PBEsol put it 3 meV per formula unit lower. As the cell repeats, its added Sb atoms form endless rows of sites under 4.7 Å apart. Each functional relaxed the atoms and the lattice itself, and went on downhill wherever a vibration at Γ was unstable, alone or with a strain, whose stiffness was taken from the learned potential. So only distortions with this cell's period were tried. Force constants are by central differences: along all 138 directions in PBEsol, and along the soft and polar ones (13 in r²SCAN+rVV10 and 13 in the LDA) in the others, with PBEsol's between the rest. Optical permittivities and Born charges are by perturbation theory, which VASP doesn't have for meta-GGAs. So each permittivity that is labelled r²SCAN+rVV10 has that functional's structure and forces, but PBEsol's optical part and Born charges on that structure. For fields of 1 MV/cm, the atoms are relaxed at fixed strain under the field's forces on their zero-field Born charges, with the symmetry that the field leaves. Gaps are on a finer mesh through Γ. A hybrid's is for the r²SCAN+rVV10 structure, as PBEsol's gap there plus the hybrid's change from it on a coarse mesh. The dielectric-dependent hybrid is PBE0 with its share of exact exchange set to 1 over PBEsol's mean optical permittivity there.", "definitions": "Permittivities are relative and at fixed strain, for one domain with classical ions at 0 K, and have no part from moving walls, hopping defects or carriers. a, b and c are the conventional axes of the ideal rutile structure, as this cell deforms them. Where it shears them, values along a, b and c are along the three perpendicular directions that lie nearest to them. A mean is a third of the trace. A numerical range is for every force constant being 0.1 eV/Å² stiffer or softer, and a permittivity is given as over a value where a direction that carries a dipole is too flat to resolve. The permittivity between two fields is the change in electric displacement over the change in field, each applied to the relaxed cell. An axis's soft mode is the lowest transverse vibration that gives at least a tenth of the ions' permittivity along it, or else the one that gives most. Where several give about a tenth, a slight change in the forces can change which that is. A negative frequency is an imaginary one. A polar distortion is one that allows a polarisation which the ions on their ideal sites wouldn't, and may be only a dopant's off-centring. Shifts are from the nearest ideal sites, less the anions' mean shift. Their polarisation has no part from the electrons, and includes that of the atoms that move around a dopant or vacancy, which isn't ferroelectricity. Space groups hold within 0.012 Å, and coordinations are Hoppe's effective ones. A cell's framework is the bonds of the cations on Ti's sites, up to 1.3 times each one's mean length. The cell counts as its phase while it keeps most of the ideal framework's bonds, gains few others, and keeps roughly its shape, so it may be tilted, distorted, or rebuilt around a dopant.", "known_errors": ["Against measurements, where the first method is judged by marks that were set beforehand. In these checks alone, a cell with any polar distortion counts as having a 1/ε of 0, since none of the measured crystals is ferroelectric.", "1/ε of rutile, anatase, SnO₂ and GeO₂ at room temperature, in r²SCAN+rVV10, PBEsol and the LDA: 7 values are off by a mean 27%, 31% and 21%, or with signs −23%, −31% and −19% (mark 20%). That misses.", "1/ε of rutile, titanates and BaZrO₃ under 50 K, in r²SCAN+rVV10, PBEsol and the LDA: 6 values are off by a mean 32%, 49% and 31%, or with signs −27%, −49% and −2.7% (mark 20%). That misses.", "1/ε between undoped oxides or their axes, in r²SCAN+rVV10, PBEsol and the LDA: 20 changes are off by 23%, 24% and 26% of their mean size (mark 50%); the sign is right in 20, 20 and 20 of 20 (mark 80%). That passes. Scored again afterwards, with each polar cell's own permittivity: 20 changes are off by 24%, 26% and 26% of their mean size; the sign is right in 20, 19 and 20 of 20.", "1/ε with doping or alloying, in rutile, perovskites and MgO, where Al in rutile has only a sign, in r²SCAN+rVV10, PBEsol and the LDA: 7 changes are off by 132%, 122% and 136% of their mean size (mark 50%); the sign is right in 8, 5 and 7 of 10 (mark 80%). That misses. Scored again afterwards, with each polar cell's own permittivity: 7 changes are off by 62%, 72% and 63% of their mean size; the sign is right in 8, 6 and 7 of 10.", "SrTiO₃'s permittivity between ±1 MV/cm at room temperature, from a fit that is probably extrapolated, and which of two directions in rutile a field lowers more, in r²SCAN+rVV10, PBEsol and the LDA: 1 value is off by 39%, 54% and 17%, or with signs 39%, 54% and 17% (mark 30%); the sign is right in 1, 1 and 1 of 1 (mark 100%). That misses.", "Undoped oxides' soft modes at room temperature, in r²SCAN+rVV10, PBEsol and the LDA: 11 values are off by a mean 17%, 27% and 15%, or with signs −14%, −27% and −9% (mark 15%). That misses.", "Undoped oxides' lattice constants at room temperature, in r²SCAN+rVV10, PBEsol and the LDA: 12 values are off by a mean 0.2%, 0.3% and 1.2%, or with signs −0.2%, −0.3% and −1.2% (mark 0.5%). That passes.", "Undoped oxides' optical permittivity, which for the first method is PBEsol's on its structure, in r²SCAN+rVV10, PBEsol and the LDA: 7 values are off by a mean 15%, 16% and 15%, or with signs 15%, 16% and 15% (mark 10%). That misses.", "Undoped oxides' gaps, mostly optical ones, in HSE06, the dielectric-dependent hybrid, r²SCAN+rVV10, PBEsol and the LDA: 18 values are off by a mean 8%, 6%, 29%, 42% and 40%, or with signs −2.6%, 3.0%, −29%, −42% and −40% (mark 10%); 11 changes are off by 38%, 20%, 38%, 48% and 43% of their mean size (mark 50%); the sign is right in 10, 11, 10, 9 and 10 of 11 (mark 80%). That passes.", "Undoped rutile TiO₂ is much too soft here. Its permittivity in r²SCAN+rVV10 is about 270 along a and 440 along c, against a measured 90 and 167 at room temperature, and 115 and 251 at 4 K (Samara and Peercy). So it probably turns polar too readily with strain or dopants. In PBEsol even the stress-free crystal distorts, by its vibration at (½, ½, ¼), which the real one doesn't.", "A ferroelectric cell's permittivity is that of one frozen domain. So a dopant or strain that makes it more polar can lower it here, and yet raise it at room temperature, by bringing the Curie point nearer. No such permittivity has a check against measurements.", "A finer k-mesh moved a soft mode's force constant by up to 0.1 eV/Å² in rutile, anatase and SrTiO₃, which is about 3% of a permittivity of 100, and 30% of one of 1,000. Equivalent axes can differ by as much. Four cases were repeated whole on finer meshes, which moved their gaps by under 1%.", "In the first 63 repeats in Quantum ESPRESSO, with other potentials, PBEsol's 1/ε differed by a median 3%. Soft crystals differed more: KTaO₃'s permittivity was about 330 here and 2,500 there, and BaO's 109 and 75.", "A doped cell is one arrangement, and not an average over them. So the arrangement, and the cell's shape, can decide the sign of a change, and of a trend with the share.", "The learned potential slightly favours polar forms. Of the first 135 cells that were searched again from another seed, two ended lower, by 1 and 4 meV per formula unit. "], "doubts": ["Some of these results are doubtful; see the notes after them."], "principal_static_permittivities": {"r²SCAN+rVV10": [57.0, 60.4, 127], "LDA": [53.5, 59.2, 110]}, "its_share_of_the_ions'_permittivity": {"r²SCAN+rVV10": [0.48, 0.52, 0.21], "LDA": [0.41, 0.46, 0.12]}, "gap_eV": {"r²SCAN+rVV10": 2.32, "LDA": 1.9, "HSE06": 3.57, "dielectric-dependent hybrid": 3.47}, "dielectric-dependent_hybrid's_share_of_exact_exchange": 0.162, "space_group": {"r²SCAN+rVV10": "C2/m", "PBEsol": "C2/m", "LDA": "C2/m"}, "a_b_c_A": {"r²SCAN+rVV10": [4.627, 4.623, 2.99], "LDA": [4.599, 4.594, 2.963]}, "angles_deg": {"r²SCAN+rVV10": [90.0, 90.0, 89.3], "LDA": [90.0, 90.0, 89.4]}, "volume_per_formula_unit_A3": {"r²SCAN+rVV10": 31.97, "LDA": 31.3}, "what_explains_them_in_r²SCAN+rVV10": {"by_element": {"Sb": {"shortest_bond_A": 1.918, "coordination": 6.0, "largest_shift_A": 0.09}, "Ti": {"shortest_bond_A": 1.778, "coordination": 5.6, "largest_shift_A": 0.14}, "O": {"largest_shift_A": 0.11}}, "framework's_bonds": {"ideal": 90, "lost": 0, "new": 0}, "valence_edge": {"elements'_shares": {"O": 0.99}}, "conduction_edge": {"elements'_shares": {"Ti": 0.89, "O": 0.08}}}, "changes": {"from": "rutile TiO₂, stress-free", "the gap, in eV": {"r²SCAN+rVV10": 0.11, "LDA": 0.06, "HSE06": 0.17, "dielectric-dependent hybrid": 0.47, "methods_agree_on_the_sign": "yes"}}, "r²SCAN+rVV10_structure": {"cell_A": [[4.654, 4.649, 5.979], [4.654, 4.649, -5.979], [-4.601, 4.596, -5.979]], "fractional_positions": {"Sb": "0.1250 0.3750 0.0000; 0.1250 0.8750 0.5000; 0.3827 0.6173 0.5000; 0.8673 0.1327 0.5000", "Ti": "0.9902 0.0135 0.9848; 0.3838 0.1162 0.0000; 0.9884 0.4910 0.4945; 0.2616 0.2590 0.5055; 0.5146 0.0061 0.5055; 0.2598 0.7365 0.0152; 0.6250 0.8750 0.0000; 0.5016 0.4946 0.0152; 0.8662 0.6338 0.0000; 0.7484 0.2554 0.9848; 0.7354 0.7439 0.4945", "O": "0.0958 0.0990 0.5010; 0.2237 0.2763 0.6982; 0.4707 0.0244 0.6962; 0.0263 0.4737 0.3018; 0.0987 0.5984 0.0018; 0.2743 0.2193 0.3050; 0.1513 0.1516 0.9982; 0.3502 0.3468 0.0018; 0.5965 0.0972 0.9985; 0.0273 0.9728 0.8064; 0.2762 0.7234 0.8029; 0.1542 0.6510 0.4990; 0.3500 0.8448 0.5010; 0.5292 0.4709 0.8064; 0.2227 0.7772 0.1936; 0.3904 0.4004 0.5011; 0.5985 0.6107 0.4989; 0.7846 0.2154 0.8192; 0.4654 0.5346 0.1808; 0.6515 0.1393 0.5011; 0.8596 0.3496 0.4989; 0.7208 0.2791 0.1936; 0.9738 0.0266 0.1971; 0.7245 0.7755 0.6982; 0.9757 0.5307 0.6950; 0.5255 0.9745 0.3018; 0.4043 0.9020 0.0015; 0.7793 0.7256 0.3038; 0.6535 0.6528 0.0015; 0.8457 0.8480 0.9985; 0.8998 0.4032 0.9982; 0.9000 0.9052 0.4990"}}, "notes_on_the_results": {"doubts": ["In PBEsol a vibration that carries a dipole is so soft that the static permittivity along a (the most polarisable axis in PBEsol) is uncertain by more than 20%.", "The functionals differ more than twofold on the static permittivity along a (the most polarisable axis in PBEsol)."]}, "run_times": ["a search with the learned potential PET-MAD, 3 runs (47 atoms): 221 to 585 s each on 16 vCPUs (AMD EPYC, Intel Xeon).", "a search with the learned potential PET-MAD, 3 runs (47 atoms): 522 to 602 s each on 32 vCPUs (AMD EPYC).", "PBEsol relaxation in VASP, 13 runs (47 atoms): 184 to 598 s each on 32 vCPUs (AMD EPYC, Intel Xeon).", "PBEsol forces on displaced atoms in VASP, 18 runs (47 atoms): 1,138 to 4,036 s each on 32 vCPUs (AMD EPYC, Intel Xeon).", "r²SCAN+rVV10 relaxation in VASP, 4 runs (47 atoms): 713 to 2,493 s each on 32 vCPUs (AMD EPYC, Intel Xeon).", "PBEsol permittivity and Born charges by perturbation theory in VASP, 3 runs (47 atoms): 2,563 to 5,330 s each on 32 vCPUs (AMD EPYC, Intel Xeon).", "r²SCAN+rVV10 forces on displaced atoms in VASP, 12 runs (47 atoms): 962 to 3,445 s each on 32 vCPUs (AMD EPYC, Intel Xeon).", "r²SCAN+rVV10 relaxation under constant forces in VASP, 2 runs (47 atoms): 1,854 to 3,659 s each on 32 vCPUs (AMD EPYC).", "r²SCAN+rVV10 levels on a fine mesh in VASP (47 atoms): 1,165 s on 32 vCPUs (Intel Xeon).", "PBEsol relaxation under constant forces in VASP (47 atoms): 816 s on 32 vCPUs (AMD EPYC).", "PBEsol levels on a fine mesh in VASP, 4 runs (47 atoms): 884 to 1,301 s each on 32 vCPUs (AMD EPYC).", "LDA relaxation in VASP, 3 runs (47 atoms): 138 to 674 s each on 32 vCPUs (AMD EPYC, Intel Xeon).", "LDA forces on displaced atoms in VASP, 9 runs (47 atoms): 196 to 1,852 s each on 32 vCPUs (AMD EPYC, Intel Xeon).", "LDA permittivity and Born charges by perturbation theory in VASP (47 atoms): 3,424 s on 32 vCPUs (AMD EPYC).", "LDA relaxation under constant forces in VASP (47 atoms): 911 s on 32 vCPUs (AMD EPYC).", "LDA levels on a fine mesh in VASP (47 atoms): 699 s on 32 vCPUs (AMD EPYC).", "HSE06 single point in VASP, 3 runs (47 atoms): 1,427 to 1,870 s each on 32 vCPUs (AMD EPYC, Intel Xeon).", "dielectric-dependent hybrid single point in VASP (47 atoms): 2,106 s on 32 vCPUs (AMD EPYC)."]}